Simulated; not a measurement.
{"formula": "Eu6SeO12", "space_group": "R-3", "property": "orbital make-up of the electronic states", "method": {"name": "r²SCAN, with Löwdin's projections of the states", "program": "our DFT code", "known_error": "In our tests on 61 crystals, our DFT code and VASP agreed within 0.05 eV on a centre and 1 point on a share nine times in ten, but another choice of orbitals often changes a share by 10 to 60% of itself, and typically moves a centre by 0.1 eV, or by 0.3 for an early metal's d and 0.7 for a metal's p."}, "notes": ["Our DFT code projects the states on free atoms' orbitals, made orthogonal by Löwdin's method, and our own script averages over energy, so counts and shares are approximate.", "A shell's centre is the mean energy of the middle 80% of its filled states, over all its element's atoms, and its marks are the means around their 10% and 90% points. Its count includes its share of the bonds, so a formally empty shell has one too.", "What a shell has below the lowest energy that is counted, as in the 2s bands of N, O and F, is left out, so its count can be short.", "Energies are from the valence-band top, and states are counted down to −12 eV. A shell may have gaps between its marks, so its centre is a mean and needn't be a level. Weight in a distant band can pull a mark far out, and the centre too.", "The shares of the highest filled and the lowest empty state are means over any states that are degenerate with them. Those within 0.3 eV can differ, since a flatter band nearby can outweigh that state.", "The rest of the states lies in shells that aren't named, such as most elements' outer s, or in no orbital, as between the atoms. Most metals' empty p shells aren't projected on, so their neighbours' counts and shares take in part of that weight.", "The d shell of Eu is wide enough to take in part of the neighbours' states, so its weight in the filled states can be too high.", "These states are calculated without spin–orbit coupling, which would split Eu 4f and Se 4p.", "The remaining notes are on the crystal's structure and ground state.", "r²SCAN puts Eu's filled 4f levels too high, which narrows the gap of a compound of divalent Eu or closes it, and its volume can be 5% too small. It also binds trivalent Eu too weakly, by about 0.6 eV for each Eu atom beyond its usual error, in our test against measurement.", "Beside the open 4f shell of trivalent Ce, Eu or Yb, the gap in r²SCAN usually opens at the 4f levels, and was 4 to 8 times too narrow in our tests on five oxides.", "r²SCAN can choose the wrong magnetic order, or give one to a crystal that really has none."], "caution": "The crystal's structure or ground state is in some doubt; see the notes after the results.", "structure": {"cell": {"a": 9.831, "c": 9.522}, "sites": [["Eu", "18f", 0.0488, 0.2573, 0.6515], ["Se", "3a", 0, 0, 0], ["O", "18f", 0.0338, 0.2282, 0.404], ["O", "18f", 0.0448, 0.1745, 0.8946]], "relaxed_in": "r²SCAN", "starting_structure": "a guess, made by putting other elements into another crystal's structure, and relaxing or resizing it with learned potentials"}, "values": {"filled_shells": {"Eu 5d": {"electrons_per_atom": 1.1, "centre_eV": -3.12, "lower_mark_eV": -4.6, "upper_mark_eV": -1.8}, "Eu 4f": {"electrons_per_atom": 6.2, "centre_eV": -0.96, "lower_mark_eV": -2.1, "upper_mark_eV": -0.3}, "Se 4p": {"electrons_per_atom": 1.5, "centre_eV": -6.63, "lower_mark_eV": -6.8, "upper_mark_eV": -6.5}, "O 2p": {"electrons_per_atom": 4.8, "centre_eV": -2.66, "lower_mark_eV": -4.8, "upper_mark_eV": -1.3}}, "shares_within_0.3_eV_of_the_valence_band_top_percent": {"Eu 4f": 77, "O 2p": 20, "Eu 5d": 2, "the rest": 2}, "shares_within_0.3_eV_of_the_conduction_band_bottom_percent": {"Eu 4f": 85, "O 2p": 10, "Eu 5d": 2, "the rest": 2}, "shares_of_the_highest_filled_state_percent": {"Eu 4f": 63, "O 2p": 34, "Eu 5d": 1, "the rest": 2}, "shares_of_the_lowest_empty_state_percent": {"Eu 4f": 87, "O 2p": 6, "Eu 5d": 5, "the rest": 2}, "other_spins_edge_below_the_valence_band_top_eV": 1.12, "other_spins_edge_above_the_conduction_band_bottom_eV": 1.67, "top_and_bottom_have_opposite_spins": false}, "ground_state": {"method": "r²SCAN", "program": "our DFT code", "energy_above_hull_meV_per_atom": 1, "magnetic_order": "ferromagnetic"}, "notes_on_the_results": {"notes": ["The remaining notes are on the crystal's structure and ground state.", "Its Eu has a moment of about 6 μB, which marks it as trivalent, or nearly so. The real trivalent ion has no moment in its ground state, since its orbital moment, which is left out here, cancels its spin. r²SCAN also puts its one empty majority-spin 4f level at or just above the Fermi level, which closes any real gap or makes it far too narrow."]}, "run_times": {"this_property": ["Our DFT code, r²SCAN single point with density of states (19 atoms, 5×5×5 k-mesh, 9×9×9 k-mesh for the density of states, spin-polarised): 1.9 min on 16 vCPUs (Intel Xeon)."]}}